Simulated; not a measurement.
{"formula": "Cs2KAgF6", "space_group": "Fm-3m", "property": "refractive index and optical absorption", "method": {"name": "r²SCAN by independent particles, moved to HSE06's gap, without excitons, local fields, phonons or spin–orbit coupling", "program": "dft", "known_error": "We have no test on magnets, and in our tests on 54 other crystals with direct gaps over 1.2 eV, it missed the refractive index measured below the gap by 3% on average."}, "notes": ["The onsets share the error of HSE06's gap. We have no test on such magnets, and in our tests on 44 magnetic insulators of 3d metals HSE06 missed the measured gap by 0.7 eV on average.", "The remaining notes are on the crystal's structure and ground state.", "r²SCAN can choose the wrong magnetic order, or give one to a crystal that really has none."], "caution": "Some of these results are doubtful; see the notes after them.", "values": {"refractive_index_at_long_wavelengths": 1.62, "electronic_permittivity": 2.63, "refractive_index_at_589_nm": 1.67, "abbe_number": 15, "onset_of_direct_absorption_at_1_per_μm_eV": 3.09, "onset_above_band_gap_eV": 0.0, "onset_of_direct_absorption_at_10_per_μm_eV": 3.12, "direct_absorption_at_589_nm_per_μm": 0, "efficiency_of_an_ideal_solar_cell_0.5_μm_thick_by_direct_absorption_percent": 1.1}, "structure": {"cell": {"a": 9.211}, "sites": [["Cs", "8c", 0.25, 0.25, 0.25], ["K", "4a", 0, 0, 0], ["Ag", "4b", 0.5, 0.5, 0.5], ["F", "24e", 0.2745, 0, 0]], "relaxed_in": "r²SCAN", "starting_structure": "a measured one from the Crystallography Open Database"}, "ground_state": {"method": "r²SCAN", "program": "dft", "energy_above_hull_meV_per_atom": 0, "magnetic_order": "antiferromagnetic"}, "notes_on_the_results": {"notes": ["Every transition is moved up by 1.55 eV, which makes the least direct gap 3.09 eV, as in HSE06. That is also its band gap.", "The transition across r²SCAN's least direct gap is weak: its Kane energy 2|p|²/m is 0.02 eV, as a mean over polarisations. The first transition at that point whose mean Kane energy is 1 eV or more lies 2.47 eV higher. But absorption is strong just above that gap, so the transition across the least direct gap doesn't describe the edge.", "Up to 10 eV, the mean ε₂, smoothed, has peaks of 4.3 at 4.7 eV and 8.3 at 5.6 eV.", "Sunlight (AM1.5G) offers 1.4 mA/cm² above the band gap of 3.09 eV, of which a film 500 nm thick on a mirror, with no reflection at its front, absorbs 0.4. With only the radiative loss of a perfect absorber with that gap, a film's efficiency would be 1.1%. That is as uncertain as the absorption near the edge.", "The shift exceeds the gap that it corrects, so the strength of the absorption near the edge is uncertain. Where that absorption is strong, the index is uncertain too, even at long wavelengths. In a magnet one shift for all transitions is crude, and those within an ion's own shell, which colour many such crystals, are missing. Its magnetic order, with its orbitals, has less symmetry than the given structure, and so adds to any difference between polarisations. Domains, or warmth, would average that part out.", "The order of its spins splits polarisations that the given structure makes alike, so the spread of the onsets is unsure, and the birefringence may owe something to that order.", "The remaining notes are on the crystal's structure and ground state.", "Without a U, the gap in r²SCAN of a compound with moments on an open d shell can be several times too narrow."]}, "run_times": {"this_property": ["HSE06 single point with band energies (20 atoms, 25 k-points, bands at 3 k-points, spin-polarised): 45 s on 16 vCPUs (AMD EPYC).", "r²SCAN single point with independent-particle optics, 2 runs (20 atoms, 108 k-points, spin-polarised): 15 s (1 k-point for the optics, 32 empty bands) and 4.8 min (76 empty bands) on 16 vCPUs (AMD EPYC).", "Together these used 92 vCPU-minutes."]}}